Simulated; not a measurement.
{"formula": "Mn3Ir4Ga", "space_group": "Pmmm", "property": "magnetic ground state among collinear orders", "method": {"name": "r²SCAN", "program": "dft", "known_error": "On metals of V to Ni other than oxides and halides in our tests, it told rightly whether a magnet has a net moment or is an antiferromagnet in 82 of 96, made strong magnets' net moments 14% too large on average, and gave moments to 13 of 22 that have no magnetic order. Its competing phases and elements may have used any of our builds. Put on one zero, their energies agreed within 0.13 meV per atom in nine of ten, but about one magnetic run in fifty ended in another state."}, "notes": ["The moments are spins alone, and a site's is that within a sphere whose radius is about 0.4 of its atom's shortest bond.", "A label such as Mn1 counts that element's sites, in the structure's order.", "The values with spin–orbit coupling rest on a further run, with no atom moved and the spins started along c. All the others leave it out.", "Plain r²SCAN's moments in the antiferromagnetic metals that we tested were about right where the measured ones are large, but 1 to 2 μB too high where those are about 2 μB or less. Plain r²SCAN also gives moments, small or large, to many metals that have no magnetic order.", "r²SCAN's large moments on Mn made several metals' volumes over 5% too large in our tests."], "caution": "Some of these results are doubtful; see the notes after them.", "structure": {"cell": {"a": 3.059, "b": 4.262, "c": 8.533}, "sites": [["Mn", "1a", 0, 0, 0], ["Mn", "2r", 0, 0.5, 0.248], ["Ir", "1f", 0.5, 0.5, 0], ["Ir", "1h", 0.5, 0.5, 0.5], ["Ir", "2s", 0.5, 0, 0.2549], ["Ga", "1c", 0, 0, 0.5]], "relaxed_in": "r²SCAN", "starting_structure": "a calculated one from the Alexandria database"}, "values": {"magnetic_order": "antiferromagnetic", "kind_of_order_is_decided_in_this_method": true, "net_moment_μB_per_formula_unit": 0.0, "site_moments_μB": {"Mn1": [3.78, -3.78], "Mn2": [3.67, -3.67], "Ir1": [0.47, -0.47], "Ir3": [0.36, -0.36]}, "with_spin_orbit": {"sizes_of_spin_moments_μB": {"Mn": {"from": 3.66, "to": 3.77}, "Ir": {"from": 0.0, "to": 0.45}}}, "without_it_on_the_same_k_points": {"sizes_of_spin_moments_μB": {"Mn": {"from": 3.67, "to": 3.79}, "Ir": {"from": 0.0, "to": 0.46}}}, "list_of_orders": [{"order": "the ground state's order (spins opposed in none of the Mn1–Mn2 pairs at 3.00 Å, none of the Mn2–Mn2 pairs at 4.24 Å, none at 4.26 Å and all at 4.28 Å)", "energy_meV_per_magnetic_atom": -40}, {"order": "parallel spins", "energy_meV_per_magnetic_atom": 0}, {"order": "spins opposed in half of the Mn1–Mn2 pairs at 3.00 Å, all of the Mn2–Mn2 pairs at 4.24 Å, none at 4.26 Å and all at 4.28 Å", "energy_meV_per_magnetic_atom": 14.8}, {"order": "spins opposed in all of the Mn1–Mn2 pairs at 3.00 Å, none of the Mn2–Mn2 pairs at 4.24 Å, none at 4.26 Å and all at 4.28 Å", "energy_meV_per_magnetic_atom": 62}]}, "ground_state": {"method": "r²SCAN", "program": "dft", "energy_above_hull_meV_per_atom": 40}, "notes_on_the_results": {"notes": ["By their coarse meshes of k-points, the list's energies can be several meV off.", "The crystal's relaxation moved far from the starting structure.", "Spins are parallel out to 4.26 Å, and opposed in all of the Mn2–Mn2 pairs at 4.30 Å and in none at 5.22 Å. The spins form (001) layers 2.1 to 4.3 Å apart, three up and three down.", "This is the lowest state found from 23 collinear starts. The list's distances and energies, per Mn, are from rougher runs with fewer k-points, on the structure relaxed from parallel spins. With the two compared states relaxed and with the full k-points, this state lies 40 meV per Mn below parallel spins. The list leaves out further states, from +15.7 up."]}}